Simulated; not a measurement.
{"material": "amorphous Al₂O₃ on GaP", "family": "amorphous insulators on silicon, germanium and other cubic channels", "design": {"channel": "GaP", "host": "Al", "guest": null, "share": 0.5, "nitrogen": 0}, "what": "one periodic stack of amorphous Al₂O₃ and GaP(001), with two interfaces", "formula": "Al58Ga48O99P40", "method": "A stack is periodic, with two abrupt interfaces on GaP(001), and has no native oxide, interlayer, hydrogen or fixed charge. Both of the channel's faces end in Ga. The insulator has just enough extra anions to take the electrons of the faces' cut bonds. The insulator was melted and quenched between the faces by the learned potential PET-MAD, with every mass set to 25 u, under restraints that keep the channel whole, its back bonds free of anions, the anions apart and the film unpolarised. Then r²SCAN relaxed it for up to about eight steps at one k-point, with the channel's inner planes held, and lined up the two sides by the potentials at their atoms. The insulator's edges are medians over 6 cells of the glass alone, which PET-MAD quenched and r²SCAN relaxed. They are from PBE0 with 1/ε∞ of exact exchange, in one snapshot of PET-MAD's zero-point and 300 K vibrations. The channel's edges are HSE06's at r²SCAN's lattice, with the valence edge raised as spin–orbit coupling raises r²SCAN's. The code is our DFT code, but for the channel's lattice and spin–orbit shift and the glass's ε∞, which are VASP's.", "check_against_measurements": {"summary": "This method failed its check, against internal photoemission from one group on 12 channels and photoemission from seven groups on silicon. Between channels, a change in the insulator's conduction edge over the channel's valence edge was 0.68 eV off (root mean square), where 0.5 was allowed and predicting no change gives 0.70. A change of insulator was 0.69 eV off for electrons, against 0.64, and 0.87 for holes, against 0.92. Without silica, both were about twice as far off as predicting no change. Against internal photoemission, the conduction edges of insulators other than silica lay 0.5 eV too low on silicon, on average, and 0.5 eV too high on germanium. Barriers for holes were 0.7 eV too high on average, and Al₂O₃'s and HfO₂'s on silicon 0.9 to 2.3 eV too high. Nine of the alloy channels weren't compared, SiGe among them. The channel's gap, which the barrier for electrons subtracts, is unchecked, as are the density, the permittivity and the bonds.", "properties": {}}, "caveats": ["The potential feels no long-range field, and it sets where the ions near the interface end up, and so the interface's dipole. Melting eight pairs again in r²SCAN moved their mean barriers by up to 0.7 eV, and the standard errors leave that out.", "A stack has a gap if r²SCAN gives it over 0.3 eV at its one k-point. The others are averaged in, and the mean is unsound if they are the majority.", "By our own rule, a cell is partly crystallised if its cations' strongest Bragg peak is over half a perfect crystal's. Glassy ones have 0.15 to 0.4 of it, and some lie between.", "The hybrid's gaps of these glasses can miss those of real films by about 2 eV either way. Silica's is 9.9 eV against a measured 8.9 (Afanas'ev and Stesmans, 2000)."], "against_photoemission": "In this design's mean, the insulator's conduction edge over the channel's valence edge is within 0.1 eV of one group's measured value, and the barrier for holes is 1.12 eV above what follows from that group's gap of the insulator.", "this_stack": {"electron_barrier_ev": 2.268, "hole_barrier_ev": 2.745, "r2scan_gap_at_one_k_point_ev": 2.091}, "mean_of_all_stacks": {"electron_barrier_ev": 1.898, "hole_barrier_ev": 3.115, "percent_with_a_gap": 100.0}, "partly_crystallised": false, "strongest_bragg_peak_of_the_cations": 0.201, "mean_atom_of_the_channel_faces": {"bonds_to_insulator_anions": 2.062, "bonds_to_insulator_cations": 0.312, "bonds_along_the_face": 0.0, "share_with_under_four_bonds": 0.0}, "largest_force_left_ev_angstrom": 0.056, "quench_ps": 14.4, "structure_from_learned_potential": {"lattice_angstrom": [[10.9, 0.0, 0.0], [0.0, 10.9, 0.0], [0.0, 0.0, 30.452]], "sites_fractional": [["Ga", 0.998, 0.0301, 0.453], ["Ga", 0.2525, 0.2387, 0.4382], ["Ga", 0.9976, 0.4916, 0.443], ["Ga", 0.2011, 0.716, 0.45], ["Ga", 0.5053, 0.9764, 0.4526], ["Ga", 0.7925, 0.288, 0.452], ["Ga", 0.4556, 0.4775, 0.454], ["Ga", 0.8006, 0.7842, 0.4556], ["P", 0.1281, 0.3723, 0.3985], ["P", 0.3892, 0.1099, 0.4033], ["P", 0.1177, 0.8792, 0.408], ["P", 0.3627, 0.6232, 0.4066], ["P", 0.6211, 0.3798, 0.412], ["P", 0.8745, 0.1365, 0.4032], ["P", 0.6431, 0.8748, 0.4069], ["P", 0.8787, 0.6336, 0.4044], ["Ga", 0.0003, 0.2499, 0.3564], ["Ga", 0.2504, 0.9944, 0.36], ["Ga", 0.0021, 0.7538, 0.3587], ["Ga", 0.2507, 0.5006, 0.3566], ["Ga", 0.5068, 0.25, 0.3607], ["Ga", 0.7516, 0.0046, 0.359], ["Ga", 0.5038, 0.7512, 0.3614], ["Ga", 0.746, 0.505, 0.3617], ["P", 0.125, 0.125, 0.3132], ["P", 0.375, 0.375, 0.3132], ["P", 0.125, 0.625, 0.3132], ["P", 0.375, 0.875, 0.3132], ["P", 0.625, 0.125, 0.3132], ["P", 0.875, 0.375, 0.3132], ["P", 0.625, 0.625, 0.3132], ["P", 0.875, 0.875, 0.3132], ["Ga", 0.0, 0.0, 0.2685], ["Ga", 0.25, 0.25, 0.2685], ["Ga", 0.0, 0.5, 0.2685], ["Ga", 0.25, 0.75, 0.2685], ["Ga", 0.5, 0.0, 0.2685], ["Ga", 0.75, 0.25, 0.2685], ["Ga", 0.5, 0.5, 0.2685], ["Ga", 0.75, 0.75, 0.2685], ["P", 0.125, 0.375, 0.2237], ["P", 0.375, 0.125, 0.2237], ["P", 0.125, 0.875, 0.2237], ["P", 0.375, 0.625, 0.2237], ["P", 0.625, 0.375, 0.2237], ["P", 0.875, 0.125, 0.2237], ["P", 0.625, 0.875, 0.2237], ["P", 0.875, 0.625, 0.2237], ["Ga", 0.0, 0.25, 0.179], ["Ga", 0.25, 0.0, 0.179], ["Ga", 0.0, 0.75, 0.179], ["Ga", 0.25, 0.5, 0.179], ["Ga", 0.5, 0.25, 0.179], ["Ga", 0.75, 0.0, 0.179], ["Ga", 0.5, 0.75, 0.179], ["Ga", 0.75, 0.5, 0.179], ["P", 0.125, 0.125, 0.1342], ["P", 0.375, 0.375, 0.1342], ["P", 0.125, 0.625, 0.1342], ["P", 0.375, 0.875, 0.1342], ["P", 0.625, 0.125, 0.1342], ["P", 0.875, 0.375, 0.1342], ["P", 0.625, 0.625, 0.1342], ["P", 0.875, 0.875, 0.1342], ["Ga", 0.9965, 0.0019, 0.0905], ["Ga", 0.2464, 0.2565, 0.0902], ["Ga", 0.9956, 0.4996, 0.087], ["Ga", 0.2523, 0.7477, 0.0905], ["Ga", 0.4984, 0.0048, 0.0915], ["Ga", 0.7523, 0.2521, 0.0906], ["Ga", 0.5009, 0.5002, 0.0882], ["Ga", 0.75, 0.7483, 0.0904], ["P", 0.1224, 0.3719, 0.0411], ["P", 0.3801, 0.1391, 0.0484], ["P", 0.124, 0.8743, 0.0485], ["P", 0.3769, 0.6281, 0.0417], ["P", 0.6288, 0.3705, 0.0438], ["P", 0.8744, 0.1294, 0.0452], ["P", 0.6265, 0.8788, 0.0498], ["P", 0.8663, 0.6283, 0.0407], ["Ga", 0.0242, 0.2124, 0.9992], ["Ga", 0.2556, 0.0042, 0.0118], ["Ga", 0.0144, 0.7464, 0.0024], ["Ga", 0.232, 0.5164, 0.0001], ["Ga", 0.5168, 0.2363, 0.998], ["Ga", 0.7392, 0.0096, 0.0034], ["Ga", 0.481, 0.7874, 0.0044], ["Ga", 0.7399, 0.4967, 0.9968], ["Al", 0.8542, 0.1651, 0.5468], ["O", 0.3128, 0.045, 0.7333], ["Al", 0.6439, 0.0943, 0.7708], ["Al", 0.5871, 0.7218, 0.6989], ["O", 0.471, 0.3263, 0.9505], ["Al", 0.8869, 0.8774, 0.9192], ["Al", 0.6277, 0.7899, 0.6079], ["O", 0.3586, 0.0199, 0.5708], ["O", 0.4379, 0.768, 0.5732], ["Al", 0.75, 0.522, 0.7178], ["Al", 0.7373, 0.8244, 0.7757], ["Al", 0.5159, 0.2943, 0.5964], ["Al", 0.5003, 0.9817, 0.9496], ["O", 0.0061, 0.2344, 0.9371], ["Al", 0.7097, 0.4398, 0.9031], ["O", 0.253, 0.2624, 0.9089], ["O", 0.7383, 0.0969, 0.6512], ["O", 0.0744, 0.4658, 0.9121], ["O", 0.5184, 0.4517, 0.7932], ["Al", 0.5984, 0.1976, 0.5222], ["O", 0.2859, 0.2363, 0.6776], ["O", 0.6085, 0.4163, 0.6162], ["O", 0.2549, 0.7208, 0.5099], ["O", 0.4011, 0.4231, 0.8774], ["Al", 0.1614, 0.6025, 0.5319], ["Al", 0.0756, 0.6358, 0.9211], ["O", 0.71, 0.735, 0.5002], ["Al", 0.757, 0.2152, 0.6954], ["Al", 0.0961, 0.9743, 0.8383], ["O", 0.1817, 0.0832, 0.6333], ["O", 0.802, 0.1283, 0.8628], ["O", 0.6597, 0.6481, 0.5826], ["O", 0.5967, 0.0879, 0.9792], ["O", 0.8777, 0.6205, 0.7114], ["O", 0.8408, 0.7406, 0.8111], ["O", 0.6553, 0.2388, 0.7979], ["O", 0.5133, 0.7808, 0.6528], ["O", 0.7697, 0.8253, 0.6362], ["O", 0.4221, 0.2524, 0.7558], ["Al", 0.8648, 0.7929, 0.6871], ["O", 0.2123, 0.2266, 0.5544], ["Al", 0.2249, 0.971, 0.5939], ["O", 0.9607, 0.7566, 0.563], ["Al", 0.7276, 0.258, 0.8487], ["Al", 0.4765, 0.9452, 0.5456], ["O", 0.1162, 0.6239, 0.9796], ["Al", 0.9619, 0.3627, 0.624], ["Al", 0.375, 0.1238, 0.7841], ["O", 0.5981, 0.7747, 0.8038], ["Al", 0.6076, 0.0829, 0.6186], ["Al", 0.4419, 0.2559, 0.8927], ["Al", 0.4417, 0.2343, 0.6952], ["O", 0.8891, 0.5164, 0.6132], ["Al", 0.5646, 0.6111, 0.7898], ["O", 0.1342, 0.6041, 0.5906], ["O", 0.9971, 0.0325, 0.7958], ["O", 0.2396, 0.8387, 0.6268], ["Al", 0.1339, 0.4672, 0.7825], ["O", 0.3449, 0.8096, 0.7691], ["O", 0.4912, 0.6506, 0.737], ["O", 0.1692, 0.1159, 0.469], ["O", 0.177, 0.031, 0.8872], ["O", 0.0071, 0.7372, 0.6564], ["O", 0.9159, 0.8947, 0.4837], ["O", 0.4307, 0.0804, 0.9131], ["Al", 0.2098, 0.0995, 0.6926], ["Al", 0.1274, 0.1192, 0.5246], ["Al", 0.5187, 0.4937, 0.6564], ["O", 0.4523, 0.8584, 0.4945], ["Al", 0.3362, 0.0353, 0.8657], ["Al", 0.3692, 0.4757, 0.8168], ["O", 0.5958, 0.943, 0.5887], ["O", 0.0741, 0.1317, 0.7188], ["O", 0.9513, 0.934, 0.8697], ["O", 0.3386, 0.354, 0.4741], ["Al", 0.1482, 0.1524, 0.9237], ["O", 0.0366, 0.3671, 0.7588], ["O", 0.9102, 0.3844, 0.4736], ["O", 0.0485, 0.6073, 0.7897], ["O", 0.2009, 0.6793, 0.8816], ["Al", 0.6537, 0.6056, 0.5234], ["O", 0.3552, 0.3445, 0.6029], ["Al", 0.3696, 0.7339, 0.6292], ["O", 0.0919, 0.5953, 0.4789], ["O", 0.9718, 0.1194, 0.5096], ["Al", 0.8166, 0.6769, 0.8618], ["O", 0.5703, 0.8294, 0.9515], ["O", 0.8359, 0.375, 0.87], ["Al", 0.3253, 0.3354, 0.5336], ["Al", 0.9766, 0.2562, 0.7259], ["Al", 0.8642, 0.0221, 0.8292], ["O", 0.4963, 0.1796, 0.6409], ["O", 0.416, 0.6337, 0.8261], ["O", 0.2522, 0.0259, 0.8104], ["O", 0.278, 0.5277, 0.7651], ["O", 0.7004, 0.8152, 0.7192], ["O", 0.6897, 0.5829, 0.8757], ["Al", 0.4653, 0.8645, 0.8037], ["O", 0.5371, 0.0599, 0.5051], ["O", 0.606, 0.1655, 0.7192], ["Al", 0.36, 0.7153, 0.8715], ["Al", 0.2501, 0.4825, 0.6049], ["O", 0.1123, 0.9717, 0.5517], ["Al", 0.62, 0.6965, 0.918], ["O", 0.7463, 0.2047, 0.5025], ["Al", 0.4129, 0.7183, 0.5186], ["O", 0.3967, 0.1766, 0.8422], ["Al", 0.958, 0.9037, 0.542], ["O", 0.9722, 0.651, 0.8738], ["O", 0.6466, 0.5835, 0.6766], ["O", 0.4843, 0.302, 0.5375], ["Al", 0.944, 0.3703, 0.9136], ["Al", 0.3323, 0.6638, 0.7405], ["O", 0.4934, 0.3889, 0.6979], ["Al", 0.1479, 0.7979, 0.6741], ["O", 0.1307, 0.905, 0.7178], ["O", 0.2957, 0.493, 0.9456], ["O", 0.6422, 0.1872, 0.5772], ["O", 0.3805, 0.5671, 0.6311], ["O", 0.8525, 0.1436, 0.7365], ["O", 0.9246, 0.9546, 0.6774], ["O", 0.4591, 0.6537, 0.9118], ["O", 0.905, 0.3021, 0.675], ["O", 0.1496, 0.1018, 0.9794], ["O", 0.5049, 0.0156, 0.7882], ["Al", 0.453, 0.4898, 0.9303], ["Al", 0.8358, 0.9792, 0.6313], ["O", 0.7617, 0.7802, 0.9027], ["O", 0.1288, 0.3742, 0.6247], ["Al", 0.2318, 0.2407, 0.6199], ["O", 0.8459, 0.9657, 0.9629], ["O", 0.7449, 0.979, 0.7925], ["O", 0.134, 0.8335, 0.813], ["O", 0.3961, 0.8735, 0.8589], ["O", 0.497, 0.5852, 0.5028], ["O", 0.6143, 0.3139, 0.8865], ["O", 0.9142, 0.8324, 0.7446], ["O", 0.2645, 0.4822, 0.5448], ["O", 0.2091, 0.4368, 0.8347], ["O", 0.3768, 0.9154, 0.9824], ["Al", 0.9188, 0.6752, 0.764], ["Al", 0.0901, 0.6967, 0.8362], ["Al", 0.2304, 0.9215, 0.7636], ["O", 0.8635, 0.0092, 0.5748], ["Al", 0.2289, 0.4166, 0.8942], ["Al", 0.9843, 0.6571, 0.6061], ["O", 0.6171, 0.5441, 0.9528], ["O", 0.2683, 0.7014, 0.6902], ["O", 0.906, 0.2703, 0.5836], ["O", 0.8233, 0.4288, 0.9491], ["Al", 0.9716, 0.0021, 0.7326], ["O", 0.7207, 0.467, 0.5348], ["Al", 0.7344, 0.4988, 0.5902], ["O", 0.9963, 0.7761, 0.9432], ["O", 0.7205, 0.3653, 0.7236], ["O", 0.7154, 0.5852, 0.7695], ["Al", 0.5716, 0.3356, 0.7551]]}, "structure_after_r2scan": {"lattice_angstrom": [[10.9, 0.0, 0.0], [0.0, 10.9, 0.0], [0.0, 0.0, 30.452]], "sites_fractional": [["Ga", 0.9952, 0.0266, 0.4514], ["Ga", 0.2498, 0.2339, 0.437], ["Ga", 0.9949, 0.4882, 0.441], ["Ga", 0.1981, 0.7121, 0.4485], ["Ga", 0.5015, 0.9693, 0.4513], ["Ga", 0.7887, 0.2833, 0.4504], ["Ga", 0.4518, 0.4725, 0.4528], ["Ga", 0.7973, 0.7817, 0.4535], ["P", 0.1273, 0.3695, 0.3975], ["P", 0.3884, 0.1069, 0.4024], ["P", 0.1165, 0.8764, 0.4069], ["P", 0.3608, 0.6209, 0.4055], ["P", 0.6187, 0.3776, 0.411], ["P", 0.8722, 0.1332, 0.4017], ["P", 0.6417, 0.8729, 0.4053], ["P", 0.8763, 0.6312, 0.4032], ["Ga", 0.9986, 0.248, 0.356], ["Ga", 0.2489, 0.9929, 0.3596], ["Ga", 0.001, 0.752, 0.3583], ["Ga", 0.2496, 0.4991, 0.3562], ["Ga", 0.5053, 0.2485, 0.3605], ["Ga", 0.7501, 0.0028, 0.3582], ["Ga", 0.5021, 0.7494, 0.3614], ["Ga", 0.7442, 0.5027, 0.3614], ["P", 0.125, 0.125, 0.3132], ["P", 0.375, 0.375, 0.3132], ["P", 0.125, 0.625, 0.3132], ["P", 0.375, 0.875, 0.3132], ["P", 0.625, 0.125, 0.3132], ["P", 0.875, 0.375, 0.3132], ["P", 0.625, 0.625, 0.3132], ["P", 0.875, 0.875, 0.3132], ["Ga", 0.0, 0.0, 0.2685], ["Ga", 0.25, 0.25, 0.2685], ["Ga", 0.0, 0.5, 0.2685], ["Ga", 0.25, 0.75, 0.2685], ["Ga", 0.5, 0.0, 0.2685], ["Ga", 0.75, 0.25, 0.2685], ["Ga", 0.5, 0.5, 0.2685], ["Ga", 0.75, 0.75, 0.2685], ["P", 0.125, 0.375, 0.2237], ["P", 0.375, 0.125, 0.2237], ["P", 0.125, 0.875, 0.2237], ["P", 0.375, 0.625, 0.2237], ["P", 0.625, 0.375, 0.2237], ["P", 0.875, 0.125, 0.2237], ["P", 0.625, 0.875, 0.2237], ["P", 0.875, 0.625, 0.2237], ["Ga", 0.0, 0.25, 0.179], ["Ga", 0.25, 0.0, 0.179], ["Ga", 0.0, 0.75, 0.179], ["Ga", 0.25, 0.5, 0.179], ["Ga", 0.5, 0.25, 0.179], ["Ga", 0.75, 0.0, 0.179], ["Ga", 0.5, 0.75, 0.179], ["Ga", 0.75, 0.5, 0.179], ["P", 0.125, 0.125, 0.1342], ["P", 0.375, 0.375, 0.1342], ["P", 0.125, 0.625, 0.1342], ["P", 0.375, 0.875, 0.1342], ["P", 0.625, 0.125, 0.1342], ["P", 0.875, 0.375, 0.1342], ["P", 0.625, 0.625, 0.1342], ["P", 0.875, 0.875, 0.1342], ["Ga", 0.996, 0.0018, 0.09], ["Ga", 0.2463, 0.256, 0.0896], ["Ga", 0.995, 0.4991, 0.0862], ["Ga", 0.2512, 0.7479, 0.0899], ["Ga", 0.4988, 0.0042, 0.0909], ["Ga", 0.7518, 0.2522, 0.0898], ["Ga", 0.5004, 0.5, 0.0876], ["Ga", 0.7493, 0.7484, 0.0896], ["P", 0.1208, 0.3698, 0.0398], ["P", 0.3785, 0.1371, 0.0472], ["P", 0.1211, 0.8725, 0.0469], ["P", 0.3742, 0.6267, 0.0403], ["P", 0.6255, 0.3683, 0.0421], ["P", 0.8727, 0.1274, 0.0437], ["P", 0.6252, 0.8783, 0.048], ["P", 0.8636, 0.6265, 0.039], ["Ga", 0.0217, 0.2108, 0.9968], ["Ga", 0.2522, 0.0032, 0.0101], ["Ga", 0.0118, 0.7435, 0.0], ["Ga", 0.2291, 0.5144, 0.9975], ["Ga", 0.5127, 0.2343, 0.9955], ["Ga", 0.7362, 0.01, 0.0008], ["Ga", 0.4768, 0.7871, 0.0029], ["Ga", 0.736, 0.494, 0.9942], ["Al", 0.8502, 0.1576, 0.5447], ["O", 0.3053, 0.0375, 0.7301], ["Al", 0.6357, 0.0895, 0.7686], ["Al", 0.5822, 0.716, 0.6962], ["O", 0.4655, 0.3227, 0.9476], ["Al", 0.8821, 0.8754, 0.9171], ["Al", 0.6236, 0.7828, 0.6057], ["O", 0.3522, 0.0128, 0.567], ["O", 0.4333, 0.7635, 0.5707], ["Al", 0.7463, 0.5133, 0.7132], ["Al", 0.7365, 0.8242, 0.7721], ["Al", 0.5134, 0.2871, 0.5931], ["Al", 0.4956, 0.9794, 0.9476], ["O", 0.0019, 0.2323, 0.9344], ["Al", 0.7042, 0.4371, 0.9004], ["O", 0.2485, 0.2587, 0.9052], ["O", 0.7361, 0.0898, 0.6482], ["O", 0.0699, 0.4627, 0.9091], ["O", 0.5151, 0.4488, 0.7895], ["Al", 0.5951, 0.1889, 0.5197], ["O", 0.2836, 0.2294, 0.6735], ["O", 0.6047, 0.4108, 0.6122], ["O", 0.2498, 0.7165, 0.5081], ["O", 0.3968, 0.4199, 0.8743], ["Al", 0.1558, 0.5981, 0.53], ["Al", 0.0716, 0.633, 0.9185], ["O", 0.7029, 0.7299, 0.4964], ["Al", 0.7532, 0.207, 0.693], ["Al", 0.0914, 0.968, 0.8358], ["O", 0.1766, 0.0771, 0.6297], ["O", 0.7974, 0.1242, 0.8594], ["O", 0.6567, 0.6423, 0.5794], ["O", 0.5923, 0.0859, 0.9767], ["O", 0.8731, 0.6116, 0.7067], ["O", 0.8327, 0.7385, 0.8101], ["O", 0.6502, 0.2343, 0.795], ["O", 0.5088, 0.7736, 0.6498], ["O", 0.7669, 0.8164, 0.6332], ["O", 0.4182, 0.2448, 0.7522], ["Al", 0.8612, 0.7831, 0.6849], ["O", 0.2084, 0.2212, 0.5507], ["Al", 0.2202, 0.9633, 0.5911], ["O", 0.9586, 0.7467, 0.5591], ["Al", 0.7219, 0.2539, 0.8463], ["Al", 0.471, 0.9349, 0.5439], ["O", 0.1128, 0.621, 0.9767], ["Al", 0.9583, 0.3561, 0.6212], ["Al", 0.3681, 0.1177, 0.7812], ["O", 0.5956, 0.7703, 0.7994], ["Al", 0.6049, 0.0758, 0.6161], ["Al", 0.4353, 0.2517, 0.89], ["Al", 0.4386, 0.2269, 0.6919], ["O", 0.8855, 0.5096, 0.6095], ["Al", 0.5658, 0.6067, 0.7874], ["O", 0.1301, 0.5971, 0.5884], ["O", 0.9924, 0.0247, 0.7926], ["O", 0.2339, 0.8316, 0.6239], ["Al", 0.1283, 0.4629, 0.7801], ["O", 0.3412, 0.8047, 0.7655], ["O", 0.4894, 0.6431, 0.7345], ["O", 0.1644, 0.1094, 0.4659], ["O", 0.1719, 0.0277, 0.8843], ["O", 0.0043, 0.7303, 0.6533], ["O", 0.9134, 0.8899, 0.4812], ["O", 0.4264, 0.076, 0.9101], ["Al", 0.2067, 0.0946, 0.6891], ["Al", 0.1237, 0.1128, 0.522], ["Al", 0.5145, 0.4869, 0.6529], ["O", 0.4473, 0.8501, 0.4916], ["Al", 0.3316, 0.0309, 0.8629], ["Al", 0.3657, 0.4736, 0.8143], ["O", 0.5922, 0.936, 0.5861], ["O", 0.0695, 0.1224, 0.7144], ["O", 0.946, 0.9288, 0.8667], ["O", 0.3352, 0.3504, 0.4718], ["Al", 0.1438, 0.1495, 0.9212], ["O", 0.0382, 0.3582, 0.7549], ["O", 0.9105, 0.3763, 0.4702], ["O", 0.0349, 0.5984, 0.7875], ["O", 0.195, 0.6743, 0.8779], ["Al", 0.6499, 0.601, 0.5209], ["O", 0.3516, 0.3375, 0.5984], ["Al", 0.3635, 0.7268, 0.6279], ["O", 0.0896, 0.5913, 0.4762], ["O", 0.9681, 0.1158, 0.507], ["Al", 0.8107, 0.6752, 0.8607], ["O", 0.5642, 0.8264, 0.9493], ["O", 0.8303, 0.371, 0.8671], ["Al", 0.3229, 0.3311, 0.5319], ["Al", 0.9742, 0.2481, 0.7226], ["Al", 0.8596, 0.0172, 0.8264], ["O", 0.4929, 0.1731, 0.6374], ["O", 0.4134, 0.631, 0.823], ["O", 0.2465, 0.0203, 0.8076], ["O", 0.2718, 0.5255, 0.7624], ["O", 0.6935, 0.8106, 0.7159], ["O", 0.6832, 0.5802, 0.8724], ["Al", 0.4611, 0.8575, 0.8007], ["O", 0.5336, 0.0509, 0.5033], ["O", 0.602, 0.1567, 0.716], ["Al", 0.3544, 0.7111, 0.8687], ["Al", 0.2458, 0.4765, 0.602], ["O", 0.1078, 0.9646, 0.5484], ["Al", 0.6133, 0.693, 0.9163], ["O", 0.7431, 0.1949, 0.4997], ["Al", 0.4075, 0.7113, 0.5168], ["O", 0.3915, 0.1716, 0.8389], ["Al", 0.9547, 0.8954, 0.5397], ["O", 0.9657, 0.6473, 0.8719], ["O", 0.6411, 0.5774, 0.6734], ["O", 0.4821, 0.295, 0.534], ["Al", 0.9389, 0.368, 0.9109], ["Al", 0.3302, 0.6589, 0.7378], ["O", 0.489, 0.3814, 0.6938], ["Al", 0.1442, 0.7899, 0.672], ["O", 0.1226, 0.892, 0.7166], ["O", 0.291, 0.4897, 0.9426], ["O", 0.6401, 0.1798, 0.5744], ["O", 0.3776, 0.5598, 0.6272], ["O", 0.8506, 0.1371, 0.7331], ["O", 0.9202, 0.9448, 0.6751], ["O", 0.4534, 0.6501, 0.9089], ["O", 0.9014, 0.2959, 0.672], ["O", 0.1479, 0.1014, 0.9769], ["O", 0.498, 0.009, 0.7847], ["Al", 0.4479, 0.4861, 0.9276], ["Al", 0.8325, 0.9704, 0.6292], ["O", 0.7564, 0.776, 0.902], ["O", 0.1252, 0.3666, 0.621], ["Al", 0.2283, 0.2337, 0.6163], ["O", 0.8409, 0.9689, 0.9592], ["O", 0.7398, 0.9774, 0.7894], ["O", 0.1293, 0.8272, 0.8101], ["O", 0.3913, 0.8688, 0.8555], ["O", 0.4931, 0.5799, 0.5006], ["O", 0.6088, 0.3106, 0.8835], ["O", 0.9023, 0.8206, 0.7426], ["O", 0.2606, 0.4782, 0.5417], ["O", 0.2055, 0.433, 0.8318], ["O", 0.3728, 0.914, 0.9805], ["Al", 0.8973, 0.658, 0.7627], ["Al", 0.0803, 0.6912, 0.8329], ["Al", 0.2234, 0.9138, 0.7616], ["O", 0.8607, 0.0012, 0.5723], ["Al", 0.2242, 0.4137, 0.8915], ["Al", 0.9805, 0.6502, 0.6035], ["O", 0.612, 0.5391, 0.9495], ["O", 0.2699, 0.6961, 0.6863], ["O", 0.9016, 0.2658, 0.5804], ["O", 0.8188, 0.428, 0.946], ["Al", 0.9678, 0.9931, 0.7299], ["O", 0.719, 0.4628, 0.5308], ["Al", 0.7314, 0.4919, 0.5865], ["O", 0.9925, 0.7745, 0.9409], ["O", 0.7141, 0.3584, 0.7199], ["O", 0.7209, 0.5789, 0.7663], ["Al", 0.5662, 0.3302, 0.7522]]}, "definitions": "The barrier for holes is the channel's valence edge less the insulator's, and that for electrons is the insulator's conduction edge less the channel's. By our own rule, the glass's valence edge passes over one filled level for every 20 anions, which in oxides usually puts it 0.2 to 0.7 eV under the highest, and with nitrogen can put it further. Its conduction edge passes over up to as many empty levels that are spread over fewer than ten atoms.", "run_times": ["r²SCAN and HSE06 on the channel's crystal in our DFT code (8 atoms): 15 s on 16 vCPUs (AMD EPYC).", "melt, quench and vibrations of the glass with PET-MAD, 6 runs (125 atoms): 1,840 to 2,189 s each on 4 vCPUs (Intel Xeon).", "r²SCAN relaxation of the glass in our DFT code, 6 runs (125 atoms): 111 to 282 s each on 16 vCPUs (AMD EPYC, Intel Xeon).", "levels of the glass in our DFT code, once with HSE06 and twice with dielectric-dependent PBE0, 6 runs (125 atoms): 141 to 354 s each on 16 vCPUs (AMD EPYC, Intel Xeon).", "melt and quench of the insulator on the channel with PET-MAD, 10 runs (245 atoms): 577 to 1,323 s each on 16 vCPUs (AMD EPYC, Intel Xeon).", "r²SCAN relaxation of the stack in our DFT code, 10 runs (245 atoms): 90 to 177 s each on 16 vCPUs (AMD EPYC)."]}